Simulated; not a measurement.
{"formula": "Sc2Pd3Au3", "space_group": "R32", "property": "plasma frequency and Fermi velocity", "method": {"name": "r²SCAN", "program": "The DFT code and BoltzTraP2 26.3.1", "known_error": "In our tests on 28 metals, its plasma frequencies missed the measured ones by 13% in the median and were mostly too high, most of all in the magnets Fe and FeSn, at 1.7 and 2.6 times the measured."}, "notes": ["BoltzTraP2 interpolated the bands from 168 irreducible k-points. The sums over the Fermi surface are at 300 K, without spin–orbit coupling. The plasma frequency is Drude's, unscreened. All electrons are taken to have one mean free path λ, which isn't calculated. Correlations that make electrons heavier are left out."], "structure": {"cell": {"a": 7.601, "c": 8.316}, "sites": [["Sc", "6c", 0, 0, 0.2329], ["Pd", "9d", 0.2904, 0, 0], ["Au", "9e", 0.7361, 0, 0.5]], "relaxed_in": "r²SCAN", "starting_structure": "a calculated one from the Alexandria database"}, "values": {"plasma_frequency_eV": 3.94, "rms_fermi_velocity_1e5_m_per_s": 4.47, "resistivity_times_mean_free_path_1e-16_ohm_m2": 15.7, "lowest_plasma_frequency_eV": 3.89, "highest_plasma_frequency_eV": 3.96, "resistivity_times_mean_free_path_along_best_axis_1e-16_ohm_m2": 15.0, "resistivity_times_mean_free_path_along_worst_axis_1e-16_ohm_m2": 16.1}, "ground_state": {"method": "r²SCAN", "program": "dft", "energy_above_hull_meV_per_atom": 99, "magnetic_order": "none"}, "notes_on_the_results": {"notes": ["The plasma frequency is 3.96 eV in the ab plane and 3.89 along c, with a root mean square of 3.94. On their own k-mesh, these sums have 0.51 states per eV and atom at the Fermi level.", "The resistivity times λ is 16.1 × 10⁻¹⁶ Ω m² in the ab plane and 15.0 along c, with a harmonic mean of 15.7."]}, "run_times": {"this_property": ["r²SCAN single point with band energies, 2 runs (8 atoms, 325 k-points): 17 s (bands at 72 k-points) and 26 s (bands at 168 k-points) on 4 vCPUs (Intel Xeon).", "r²SCAN single point with band energies (8 atoms, 325 k-points, bands at 320 k-points): 20 s on 16 vCPUs (Intel Xeon).", "BoltzTraP2, band interpolation and Boltzmann transport, 2 runs (8 atoms, 3 bands): 4 s (72 irreducible k-points) and 4 s (168 irreducible k-points) on 4 vCPUs (AMD EPYC).", "Together these used 8.7 vCPU-minutes."]}}